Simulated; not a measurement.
{"formula": "La2NiRh3Sn4", "space_group": "P-4m2", "property": "orbital make-up of the electronic states", "method": {"name": "r²SCAN, with Löwdin's projections of the states", "program": "our DFT code", "known_error": "In our tests on 61 crystals, our DFT code and VASP agreed within 0.05 eV on a centre and 1 point on a share nine times in ten, but another choice of orbitals often changes a share by 10 to 60% of itself, and typically moves a centre by 0.1 eV, or by 0.3 for an early metal's d and 0.7 for a metal's p."}, "notes": ["Our DFT code projects the states on free atoms' orbitals, made orthogonal by Löwdin's method, and our own script averages over energy, so counts and shares are approximate.", "A shell's centre is the mean energy of the middle 80% of its filled states, over all its element's atoms, and its marks are the means around their 10% and 90% points. Its count includes its share of the bonds, so a formally empty shell has one too.", "Energies are from the Fermi level, and states are counted down to −12 eV, or −17 for La 5d, Sn 5s and Sn 5p. A shell may have gaps between its marks, so its centre is a mean and needn't be a level. Weight in a distant band can pull a mark far out, and the centre too.", "Densities of states are of both spins, and are converged to about 5%, except beside narrow peaks and in dips. Those at the Fermi level are averaged over about 0.1 eV, so beside a steep edge they take in its tail.", "The rest of the states lies in shells that aren't named, such as most elements' outer s, or in no orbital, as between the atoms. Most metals' empty p shells aren't projected on, so their neighbours' counts and shares take in part of that weight.", "The d shell of La is wide enough to take in part of the neighbours' states, so its weight in the filled states and at the Fermi level can be too high.", "The f shell of La is empty in the free atom, so its count is mixed in from other states, and its weight in the filled states and at the Fermi level depends much on the projection.", "These states are calculated without spin–orbit coupling, which would split Sn 5p."], "structure": {"cell": {"a": 4.576, "c": 10.339}, "sites": [["La", "2g", 0, 0.5, 0.2426], ["Ni", "1a", 0, 0, 0], ["Rh", "1b", 0.5, 0.5, 0], ["Rh", "2g", 0, 0.5, 0.6301], ["Sn", "1c", 0.5, 0.5, 0.5], ["Sn", "1d", 0, 0, 0.5], ["Sn", "2g", 0, 0.5, 0.8805]], "relaxed_in": "r²SCAN", "starting_structure": "a calculated one from the Alexandria database"}, "values": {"filled_shells": {"La 5d": {"electrons_per_atom": 2.0, "centre_eV": -2.32, "lower_mark_eV": -6.8, "upper_mark_eV": -0.3}, "La 4f": {"electrons_per_atom": 0.2, "centre_eV": -1.63, "lower_mark_eV": -4.3, "upper_mark_eV": -0.2}, "Ni 3d": {"electrons_per_atom": 8.9, "centre_eV": -1.62, "lower_mark_eV": -2.6, "upper_mark_eV": -0.8}, "Rh 4d": {"electrons_per_atom": 8.5, "centre_eV": -2.37, "lower_mark_eV": -4.0, "upper_mark_eV": -1.0}, "Sn 5s": {"electrons_per_atom": 1.3, "centre_eV": -7.84, "lower_mark_eV": -9.2, "upper_mark_eV": -4.0}, "Sn 5p": {"electrons_per_atom": 2.7, "centre_eV": -2.97, "lower_mark_eV": -5.3, "upper_mark_eV": -0.6}}, "states_at_the_fermi_level_per_eV_per_atom": 0.69, "mean_states_per_eV_per_atom_in_ranges_from_the_fermi_level": {"−1.5 to 0 eV": 0.86, "−0.3 to 0 eV": 0.81, "0 to 0.3 eV": 0.65, "0 to 1.5 eV": 0.5}, "shares_at_the_fermi_level_percent": {"Rh 4d": 27, "Sn 5p": 27, "La 5d": 23, "Ni 3d": 12, "Sn 5s": 3, "La 4f": 3, "the rest": 6}, "states_at_the_fermi_level_per_eV_per_atom_of_its_element": {"La 5d": 0.78, "La 4f": 0.088, "Ni 3d": 0.84, "Rh 4d": 0.63, "Sn 5s": 0.046, "Sn 5p": 0.46}}, "ground_state": {"method": "r²SCAN", "program": "our DFT code", "energy_above_hull_meV_per_atom": 35, "magnetic_order": "none"}, "notes_on_the_results": {"notes": ["Within 1.5 eV of the Fermi level the density of states, per eV and atom and averaged over about 0.1 eV, is highest (2.06) at the lower end of that range. Within 1.5 eV of the Fermi level it is lowest (0.39) at +1.45 eV."]}, "run_times": {"this_property": ["Our DFT code, r²SCAN single point with density of states (10 atoms, 256 k-points, 1,372-point k-mesh for the density of states): 35 s on 16 vCPUs (AMD EPYC)."]}}